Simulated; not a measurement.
{"formula": "MnPt3", "space_group": "Pm-3m", "property": "vacancy", "of": {"defect": "Mn vacancy", "charge": 0}, "method": {"name": "r²SCAN supercell, relaxed in a fixed cell", "program": "dft", "known_error": "In 25 pure metals the vacancy's energy was 0.3 eV from the measured one on average and up to 1.1 eV off; no alloy or metallic compound was checked, and of magnetic compounds only two oxides, whose O vacancies were 0.3 and 0.9 eV too high."}, "notes": ["It is in a ferromagnetic supercell of 48 atoms that repeats every 9.6 Å.", "In the compound the chemical potential of Mn is at most its element's, and wherever it is lower, the vacancy costs less by as much.", "The values leave out spin–orbit coupling.", "The remaining notes are on the crystal's structure and ground state.", "r²SCAN can give a metal moments that are too large, or that the real one lacks, and can choose the wrong order."], "caution": "The crystal's structure or ground state is in some doubt; see the notes after the results.", "values": {"formation_energy_with_its_atom_put_in_its_element_eV": 2.85, "the_same_with_no_atom_moved_eV": 2.92, "element_as": "antiferromagnetic δ-Mn (space group Im-3m, lower in r²SCAN than its usual form)", "change_of_net_moment_muB": -5.2}, "structure": {"cell": {"a": 3.909}, "sites": [["Mn", "1a", 0, 0, 0], ["Pt", "3c", 0, 0.5, 0.5]], "relaxed_in": "r²SCAN", "starting_structure": "a measured one from the Crystallography Open Database"}, "ground_state": {"method": "r²SCAN", "program": "dft", "energy_above_hull_meV_per_atom": 0, "magnetic_order": "ferromagnetic"}, "notes_on_the_results": {"notes": ["Relaxing moves the nearest atoms: 12 Pt by 0.03 Å inwards on average.", "A learned potential (PET-OMat) gave DFT its first guess, and found no other low minimum by pushing the atoms around this vacancy.", "The remaining notes are on the crystal's structure and ground state.", "Learned potentials relaxed some other structures of this formula and put them higher, and DFT didn't calculate them, so one may still be lower."]}, "run_times": {"this_property": ["The learned potential PET-OMat, relaxations of a supercell with a vacancy (47 atoms, 1 defect position): 26 s on 16 vCPUs (AMD EPYC).", "r²SCAN relaxation in a fixed cell, 2 runs (3×3×3 k-mesh, spin-polarised): 51 s (48 atoms, 3 steps) and 61 s (47 atoms, 4 steps) on 16 vCPUs (AMD EPYC).", "r²SCAN single point, 2 runs (4 atoms, spin-polarised): 9 s (324 k-points) and 39 s (2,592 k-points) on 4 vCPUs (AMD EPYC).", "r²SCAN single point, 2 runs (47 atoms, spin-polarised): 37 s (3×3×3 k-mesh) and 4.0 min (6×6×6 k-mesh) on 16 vCPUs (AMD EPYC).", "Together these used 1.9 vCPU-hours.", "Its runs, timed or not, include those on the perfect crystal, but not any shared ones behind its element's energy."]}}